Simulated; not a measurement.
{"formula": "CaMgBi2", "space_group": "P4/nmm", "property": "optical response and colour of a metal", "method": {"name": "r²SCAN+rVV10", "program": "dft", "known_error": "In our tests on 21 metals, its reflectance near 633 nm missed the measured one by 4 percentage points in the median, but by 19 to 28 in copper, TiN and AuAl₂, and in an earlier test by 38 in VN."}, "notes": ["The spectrum is that of independent particles, without local fields or spin–orbit coupling. The free electrons' damping isn't calculated, but taken as 0.1 eV. The transitions between bands are smeared by 0.1 eV, and their lifetimes, which would smooth peaks and dips, are left out.", "A reflectance is a flat surface's at normal incidence, and the colour is that of its mirror reflection in daylight. They and ε are means over polarisations. The film is free-standing and has that mean ε, and the sunlight is AM1.5G. The sphere is far smaller than the wavelength, and a value for a range is a mean over photon energy. The dip is the lowest clear local minimum from 390 to 750 nm, and its place is only rough.", "The lowest plasmon is taken as the first energy at which ε₁ rises through zero with an ε₂ under 2, or under 5 if that zero is sharp. The strongest peak of energy loss can lie far higher."], "structure": {"origin_choice": 2, "cell": {"a": 4.533, "c": 11.447}, "sites": [["Ca", "2c", 0.25, 0.25, 0.2796], ["Mg", "2a", 0.75, 0.25, 0], ["Bi", "2b", 0.75, 0.25, 0.5], ["Bi", "2c", 0.25, 0.25, 0.8328]], "relaxed_in": "r²SCAN+rVV10", "starting_structure": "a calculated one from the Alexandria database"}, "values": {"unscreened_plasma_energy_of_free_electrons_eV": 4.83, "least_unscreened_plasma_energy_over_polarisations_eV": 0.49, "polarisation_of_plasmon_and_onset": "across c", "lowest_plasmon_eV": 1.65, "interband_onset_eV": null, "width_of_clear_window_above_plasmon_eV": 0.0, "reflectance_percent": {"450 nm": 48, "550 nm": 39, "633 nm": 31, "650 nm": 30}, "permittivity_at_633_nm": {"ε1": 11, "ε2": 6.6}, "dip_in_reflectance": {"wavelength_nm": 720, "reflectance_percent": 26}, "interband_ε2": {"0.5 eV": 3.2, "0.75 eV": 3.6, "1 eV": 2.3, "1.25 eV": 2.2, "1.5 eV": 2.1, "2 eV": 6.4, "3 eV": 17, "5 eV": 7.3}, "colour_CIELAB": {"L*": 68, "a*": -6, "b*": -11, "C*": 12}, "sunlight_absorbed_by_an_opaque_piece_percent": 49, "daylight_through_a_10_nm_film_percent": 35, "width_of_hyperbolic_range_eV": 1.23, "absorption_of_a_small_sphere_in_water_um2_per_um3": {"400 to 700 nm": 9.2, "700 to 1350 nm": 12}, "mean_interband_ε2_from_800_to_2500_nm": 2.7}, "ground_state": {"method": "r²SCAN+rVV10", "program": "dft", "energy_above_hull_meV_per_atom": 33, "magnetic_order": "none"}, "notes_on_the_results": {"notes": ["The free electrons' plasma energy is 4.83 eV (5.9 across c and 0.5 along c). The plasmon is given for light polarised across c, where the crystal conducts best. With the transitions between bands, the lowest plasmon lies at 1.65 eV, where that polarisation's ε₁ rises through zero and ε₂, with the free electrons' part, is 2.9. With such a loss a zero counts only if its width is under a fifth of its energy, and this one's width is 0.23 eV, which depends on the assumed damping. By axis, the lowest plasmons are: 1.65 eV across c and none under 8 eV (a zero at 2.82 eV is too damped) along c.", "Up to 8 eV, the mean ε₂ of the transitions between bands has local peaks of 21 at 2.6 eV and 22 at 3.2 eV. For light polarised across c, the ε₂ of the transitions between bands is already over 1 at 0.3 eV, the lowest energy that is looked at, so no onset is given. It is over 1 at the plasmon, so no clear window, in which it would stay under 1, opens there.", "At 633 nm, by axis, ε is 5.4 + 4.6i across c and 22 + 11i along c. Depending on the polarisation, it reflects 24% across c and 45% along c, a contrast of 21 points.", "Between 0.5 and 5 eV, a small sphere of it in water absorbs with its most prominent peak at 1.52 eV, where its cross-section for each volume is 37 μm² per μm³ and ε is −3.3 + 3.0i for the polarisation that absorbs most. By 5 eV that cross-section has risen further, to 76. The sphere's plasmon needs ε₁ near −3.5 and a small ε₂.", "From 0.3 eV, the lowest energy that is looked at, to 1.53 eV the crystal is hyperbolic: ε₁ is negative for one polarisation and positive for another, and in both larger in size than ε₂. The loss matters least at 0.64 eV, where ε is −75 + 17i across c and 15 + 1.6i along c. Its upper end is set by the negative ε₁, and just beyond it ε is −2.7 + 2.9i across c."]}, "run_times": {"this_property": ["r²SCAN+rVV10 single point with independent-particle optics (8 atoms, 256 k-points, 128-point k-mesh for the optics, 126 bands, k·p interpolation between the k-points): 3.8 min on 4 vCPUs (AMD EPYC)."]}}